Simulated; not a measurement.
{"formula": "Ca4Bi2O", "space_group": "I4/mmm", "property": "Bader charges", "method": {"name": "r²SCAN+rVV10, with Bader's analysis of the density", "program": "our DFT code", "known_error": "In our tests on over 100 crystals, our DFT code's and VASP's mean charges of an element differed by 0.01 e in the median, and by about 0.3 e at most, in perchlorates, where our DFT code's match a calculation with all the electrons."}, "notes": ["A Bader charge is not an oxidation state: in a salt it's usually smaller, and in an alloy it also counts how the atoms share the space.", "Our own script averages the atoms' charges, and gives any maximum of the density on a bond between two like atoms of a non-metal or metalloid to those atoms.", "The values leave out spin–orbit coupling.", "The remaining notes are on the crystal's structure and ground state.", "Without spin–orbit coupling, the gap in r²SCAN+rVV10 of a compound of Pb, Bi or Po can be far wider than the real one, as it is in PbTe and Bi₂Te₃.", "With spin–orbit coupling a gap in r²SCAN+rVV10 is usually too narrow, so it needn't be nearer the real one than the gap without."], "values": {"mean_charges_e": {"Ca": 1.41, "Bi": -2.03, "O": -1.56}, "mean_basin_volumes_Å3": {"Ca": 14.6, "Bi": 53.8, "O": 16.7}}, "structure": {"cell": {"a": 4.716, "c": 16.418}, "sites": [["Ca", "4c", 0, 0.5, 0], ["Ca", "4e", 0, 0, 0.1631], ["Bi", "4e", 0, 0, 0.3594], ["O", "2a", 0, 0, 0]], "relaxed_in": "r²SCAN+rVV10", "starting_structure": "a calculated one from the Materials Project"}, "ground_state": {"method": "r²SCAN+rVV10", "program": "our DFT code", "energy_above_hull_meV_per_atom": 0, "magnetic_order": "none"}, "run_times": {"this_property": ["Our DFT code, r²SCAN+rVV10 single point with Bader charges (7 atoms, 243 k-points): 11 s on 4 vCPUs (AMD EPYC)."]}}